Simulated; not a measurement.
{"series": "Ions by the loss of Cp from NiCpX, in the gas", "what_changes": "the ligand X", "about": "These values are gathered from the members' own records, and the series may have further members that aren't given here. A pair of members is compared in the methods that have both. The methods disagree on it if two put it in opposite orders, each by more than any stated margin, and it's otherwise too close to tell if one is within that margin. Signs are counted likewise. A percentage is null where the mean size is within the margin. Agreement between methods doesn't show that they're right.", "quantities": [{"quantity": "the threshold at 0 K of dissociative attachment, with the electron on what is lost, in eV", "methods_and_checks": ["A threshold is the least energy that an electron has to bring for the parts at rest, with no barrier or resonance calculated, and a negative one means that the step gives out energy. Single points in PySCF, in a triple-zeta basis with diffuse functions (quadruple zeta for CCSD(T)), on ωB97X-D3(BJ) structures, with a shared spin–orbit shift and, unless the value is vertical, zero-point energy. A member may never have been made. Each ion has the lowest form that any start reached. Other isomers weren't searched for, and may lie lower. Thresholds of attachment aren't checked against measurements."], "members": [{"member": "e⁻ + NiCp2 → NiCp + Cp⁻ (X = Cp)", "ωB97M-V": 1.6, "PBE0-D3(BJ)": 1.75, "r²SCAN-D4": 2.12, "B2GP-PLYP-D3(BJ)": 1.17}, {"member": "e⁻ + NiCp(allyl) → Ni(allyl) + Cp⁻ (X = allyl, allyl)", "ωB97M-V": 1.96, "PBE0-D3(BJ)": 2.01, "r²SCAN-D4": 2.51, "B2GP-PLYP-D3(BJ)": 2.49}, {"member": "e⁻ + NiCpH → NiH + Cp⁻ (X = H)", "note": "ωB97M-V is 0.41 eV from CCSD(T) for this value, so the main value is unsure. In the reference determinant of B2GP-PLYP-D3(BJ), NiH is a mixture of spins (⟨S²⟩ is 1.41, against 0.75 for a pure doublet), which makes B2GP-PLYP-D3(BJ) less sure.", "ωB97M-V": 0.93, "PBE0-D3(BJ)": 1.09, "r²SCAN-D4": 1.4, "B2GP-PLYP-D3(BJ)": 1.29, "CCSD(T)": 1.33}, {"member": "e⁻ + NiCpF → NiF + Cp⁻ (X = F)", "note": "ωB97M-V is 0.44 eV from CCSD(T) for this value, so the main value is unsure. In r²SCAN-D4, NiF slid away from the electronic state that it started in.", "ωB97M-V": 1.78, "PBE0-D3(BJ)": 1.98, "r²SCAN-D4": 2.22, "B2GP-PLYP-D3(BJ)": 1.37, "CCSD(T)": 2.22}, {"member": "e⁻ + NiCp(OH) → Ni(OH) + Cp⁻ (X = OH, hydroxo)", "note": "ωB97M-V is 0.46 eV from CCSD(T) for this value, so the main value is unsure. In the reference determinant of CCSD(T), Ni(OH) is a mixture of spins (⟨S²⟩ is 1.36, against 0.75 for a pure doublet), which makes CCSD(T) and B2GP-PLYP-D3(BJ) less sure. Its own record has more doubts.", "ωB97M-V": 1.65, "PBE0-D3(BJ)": 1.75, "r²SCAN-D4": 1.99, "B2GP-PLYP-D3(BJ)": 1.99, "CCSD(T)": 2.11}], "agreement": {"margin": 0.05, "all methods": {"on_each_member's_sign": {"agree": 5, "disagree": 0}, "on_each_pair's_order": {"agree": 6, "disagree": 3, "too_close_to_tell": 1}}, "PBE0-D3(BJ) against ωB97M-V": {"on_each_member's_sign": {"agree": 5, "disagree": 0}, "on_each_pair's_order": {"agree": 8, "disagree": 0, "too_close_to_tell": 2}, "mean_difference": 0.132, "mean_absolute_difference_as_percent_of_the_mean_size": 8.3, "mean_absolute_difference_in_changes_between_members_as_percent_of_their_mean_size": 16.1}, "r²SCAN-D4 against ωB97M-V": {"on_each_member's_sign": {"agree": 5, "disagree": 0}, "on_each_pair's_order": {"agree": 9, "disagree": 0, "too_close_to_tell": 1}, "mean_difference": 0.464, "mean_absolute_difference_as_percent_of_the_mean_size": 29.3, "mean_absolute_difference_in_changes_between_members_as_percent_of_their_mean_size": 22.3}, "B2GP-PLYP-D3(BJ) against ωB97M-V": {"on_each_member's_sign": {"agree": 5, "disagree": 0}, "on_each_pair's_order": {"agree": 7, "disagree": 2, "too_close_to_tell": 1}, "mean_difference": 0.078, "mean_absolute_difference_as_percent_of_the_mean_size": 26.1, "mean_absolute_difference_in_changes_between_members_as_percent_of_their_mean_size": 120.1}, "CCSD(T) against ωB97M-V": {"on_each_member's_sign": {"agree": 3, "disagree": 0}, "on_each_pair's_order": {"agree": 3, "disagree": 0}, "mean_difference": 0.433, "mean_absolute_difference_as_percent_of_the_mean_size": 29.8, "mean_absolute_difference_in_changes_between_members_as_percent_of_their_mean_size": 7.1}}}, {"quantity": "the threshold at 0 K of dissociative ionisation, in eV", "methods_and_checks": ["A threshold is the least energy that an electron has to bring for the parts at rest, with no barrier or resonance calculated, and a negative one means that the step gives out energy. Single points in PySCF, in a triple-zeta basis with diffuse functions (quadruple zeta for CCSD(T)), on ωB97X-D3(BJ) structures, with a shared spin–orbit shift and, unless the value is vertical, zero-point energy. A member may never have been made. Each ion has the lowest form that any start reached. Other isomers weren't searched for, and may lie lower. The check that follows covers only the members that are marked as within it. On 16 measured thresholds of dissociative ionisation (of halomethanes, three hydrides and three carbonyls), ωB97M-V is off by a mean of 0.25 eV (2.1%), which passes the limit of 3% that was set beforehand, as do its trends."], "members": [{"member": "e⁻ + NiCp2 → NiCp⁺ + Cp + 2 e⁻ (X = Cp)", "ωB97M-V": 10.31, "PBE0-D3(BJ)": 10.25, "r²SCAN-D4": 10.41, "B2GP-PLYP-D3(BJ)": 10.41}, {"member": "e⁻ + NiCp(allyl) → Ni(allyl)⁺ + Cp + 2 e⁻ (X = allyl, allyl)", "ωB97M-V": 10.47, "PBE0-D3(BJ)": 10.5, "r²SCAN-D4": 10.82, "B2GP-PLYP-D3(BJ)": 10.62}, {"member": "e⁻ + NiCpH → NiH⁺ + Cp + 2 e⁻ (X = H)", "note": "ωB97M-V is 0.44 eV from CCSD(T) for this value, so the main value is unsure.", "ωB97M-V": 11.29, "PBE0-D3(BJ)": 11.31, "r²SCAN-D4": 11.62, "B2GP-PLYP-D3(BJ)": 11.27, "CCSD(T)": 11.74}, {"member": "e⁻ + NiCpF → NiF⁺ + Cp + 2 e⁻ (X = F)", "note": "ωB97M-V is 0.48 eV from CCSD(T) for this value, so the main value is unsure.", "ωB97M-V": 12.78, "PBE0-D3(BJ)": 12.81, "r²SCAN-D4": 13.06, "B2GP-PLYP-D3(BJ)": 12.81, "CCSD(T)": 13.26}, {"member": "e⁻ + NiCp(OH) → Ni(OH)⁺ + Cp + 2 e⁻ (X = OH, hydroxo)", "note": "ωB97M-V is 0.49 eV from CCSD(T) for this value, so the main value is unsure.", "ωB97M-V": 11.78, "PBE0-D3(BJ)": 11.79, "r²SCAN-D4": 11.98, "B2GP-PLYP-D3(BJ)": 11.89, "CCSD(T)": 12.27}], "agreement": {"margin": 0.05, "all methods": {"on_each_member's_sign": {"agree": 5, "disagree": 0}, "on_each_pair's_order": {"agree": 10, "disagree": 0}}, "PBE0-D3(BJ) against ωB97M-V": {"on_each_member's_sign": {"agree": 5, "disagree": 0}, "on_each_pair's_order": {"agree": 10, "disagree": 0}, "mean_difference": 0.006, "mean_absolute_difference_as_percent_of_the_mean_size": 0.3, "mean_absolute_difference_in_changes_between_members_as_percent_of_their_mean_size": 3.2}, "r²SCAN-D4 against ωB97M-V": {"on_each_member's_sign": {"agree": 5, "disagree": 0}, "on_each_pair's_order": {"agree": 10, "disagree": 0}, "mean_difference": 0.252, "mean_absolute_difference_as_percent_of_the_mean_size": 2.2, "mean_absolute_difference_in_changes_between_members_as_percent_of_their_mean_size": 10.1}, "B2GP-PLYP-D3(BJ) against ωB97M-V": {"on_each_member's_sign": {"agree": 5, "disagree": 0}, "on_each_pair's_order": {"agree": 10, "disagree": 0}, "mean_difference": 0.074, "mean_absolute_difference_as_percent_of_the_mean_size": 0.7, "mean_absolute_difference_in_changes_between_members_as_percent_of_their_mean_size": 6.7}, "CCSD(T) against ωB97M-V": {"on_each_member's_sign": {"agree": 3, "disagree": 0}, "on_each_pair's_order": {"agree": 3, "disagree": 0}, "mean_difference": 0.473, "mean_absolute_difference_as_percent_of_the_mean_size": 4.0, "mean_absolute_difference_in_changes_between_members_as_percent_of_their_mean_size": 2.7}}}, {"quantity": "the threshold at 0 K of dissociative attachment, with the electron on what remains, in eV", "methods_and_checks": ["A threshold is the least energy that an electron has to bring for the parts at rest, with no barrier or resonance calculated, and a negative one means that the step gives out energy. Single points in PySCF, in a triple-zeta basis with diffuse functions (quadruple zeta for CCSD(T)), on ωB97X-D3(BJ) structures, with a shared spin–orbit shift and, unless the value is vertical, zero-point energy. A member may never have been made. Each ion has the lowest form that any start reached. Other isomers weren't searched for, and may lie lower. Thresholds of attachment aren't checked against measurements."], "members": [{"member": "e⁻ + NiCp2 → NiCp⁻ + Cp (X = Cp)", "note": "The singlet of NiCp⁻ lies too close to its triplet to be sure of its spin.", "ωB97M-V": 2.77, "PBE0-D3(BJ)": 2.73, "r²SCAN-D4": 2.9, "B2GP-PLYP-D3(BJ)": 2.31}, {"member": "e⁻ + NiCp(allyl) → Ni(allyl)⁻ + Cp (X = allyl, allyl)", "ωB97M-V": 3.18, "PBE0-D3(BJ)": 3.04, "r²SCAN-D4": 3.4, "B2GP-PLYP-D3(BJ)": 3.64}, {"member": "e⁻ + NiCpH → NiH⁻ + Cp (X = H)", "note": "The methods disagree on the spin of NiH⁻: the singlet is lower in B2GP-PLYP-D3(BJ), by up to 0.58 eV. The relaxed NiH⁻ is taken as the triplet in every method.", "ωB97M-V": 2.37, "PBE0-D3(BJ)": 2.35, "r²SCAN-D4": 2.48, "B2GP-PLYP-D3(BJ)": 2.75, "CCSD(T)": 2.71}, {"member": "e⁻ + NiCpF → NiF⁻ + Cp (X = F)", "note": "The methods disagree on the spin of NiF⁻: the singlet is lower in B2GP-PLYP-D3(BJ), by up to 0.20 eV. The relaxed NiF⁻ is taken as the triplet in every method. ωB97M-V is 0.50 eV from CCSD(T) for this value, so the main value is unsure. Its own record has more doubts.", "ωB97M-V": 2.13, "PBE0-D3(BJ)": 2.19, "r²SCAN-D4": 2.27, "B2GP-PLYP-D3(BJ)": 2.24, "CCSD(T)": 2.63}, {"member": "e⁻ + NiCp(OH) → Ni(OH)⁻ + Cp (X = OH, hydroxo)", "note": "The methods disagree on the spin of Ni(OH)⁻: the singlet is lower in B2GP-PLYP-D3(BJ), by up to 0.42 eV. The relaxed Ni(OH)⁻ is taken as the triplet in every method. ωB97M-V is 0.39 eV from CCSD(T) for this value, so the main value is unsure.", "ωB97M-V": 2.45, "PBE0-D3(BJ)": 2.39, "r²SCAN-D4": 2.5, "B2GP-PLYP-D3(BJ)": 2.65, "CCSD(T)": 2.84}], "agreement": {"margin": 0.05, "all methods": {"on_each_member's_sign": {"agree": 5, "disagree": 0}, "on_each_pair's_order": {"agree": 7, "disagree": 3}}, "PBE0-D3(BJ) against ωB97M-V": {"on_each_member's_sign": {"agree": 5, "disagree": 0}, "on_each_pair's_order": {"agree": 9, "disagree": 0, "too_close_to_tell": 1}, "mean_difference": -0.04, "mean_absolute_difference_as_percent_of_the_mean_size": 2.5, "mean_absolute_difference_in_changes_between_members_as_percent_of_their_mean_size": 17.6}, "r²SCAN-D4 against ωB97M-V": {"on_each_member's_sign": {"agree": 5, "disagree": 0}, "on_each_pair's_order": {"agree": 9, "disagree": 0, "too_close_to_tell": 1}, "mean_difference": 0.13, "mean_absolute_difference_as_percent_of_the_mean_size": 5.0, "mean_absolute_difference_in_changes_between_members_as_percent_of_their_mean_size": 14.8}, "B2GP-PLYP-D3(BJ) against ωB97M-V": {"on_each_member's_sign": {"agree": 5, "disagree": 0}, "on_each_pair's_order": {"agree": 7, "disagree": 3}, "mean_difference": 0.138, "mean_absolute_difference_as_percent_of_the_mean_size": 12.5, "mean_absolute_difference_in_changes_between_members_as_percent_of_their_mean_size": 84.4}, "CCSD(T) against ωB97M-V": {"on_each_member's_sign": {"agree": 3, "disagree": 0}, "on_each_pair's_order": {"agree": 3, "disagree": 0}, "mean_difference": 0.41, "mean_absolute_difference_as_percent_of_the_mean_size": 17.7, "mean_absolute_difference_in_changes_between_members_as_percent_of_their_mean_size": 50.0}}}]}